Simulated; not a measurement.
{"formula": "C12H8N2O6S", "space_group": "Pmn2_1", "property": "spin–orbit splittings at the band edges", "method": {"name": "r²SCAN with spin–orbit coupling", "program": "dft", "known_error": "In our tests on 11 semiconductors with no atom heavier than tellurium, r²SCAN's split-off energies were typically 5% under the measured ones (in Carrier and Wei, arXiv:cond-mat/0403409), while its gaps are usually too narrow, and its spin splittings have had only one test against measurement (Sakano et al., arXiv:1205.3005)."}, "notes": ["The bands, and so the gap, were made self-consistent with spin–orbit coupling, with no atom moved.", "Coordinates of k are in the reciprocal axes of the conventional cell.", "The remaining notes are on the crystal's structure and ground state.", "In a crystal of molecules, the gap in r²SCAN+rVV10 was typically 35 to 45% narrower than by G₀W₀ in our tests."], "values": {"r²SCAN_gap_without_the_coupling_eV": 3.07, "r²SCAN_gap_with_the_coupling_eV": 3.07, "valence_top_at": "near k = (0, 0.42, 0.33)", "conduction_bottom_at": "zone-boundary point k = (0, 0.5, 0.5)", "valence_spin_splitting_meV": 0, "conduction_spin_splitting_meV": 0}, "structure": {"cell": {"a": 19.771, "b": 5.859, "c": 5.19}, "sites": [["C", "4b", 0.071, 0.21, 0], ["C", "4b", 0.0959, 0.4245, 0.0667], ["C", "4b", 0.0993, 0.0822, 0.8029], ["C", "4b", 0.1504, 0.5137, 0.9309], ["C", "4b", 0.1534, 0.177, 0.6713], ["C", "4b", 0.1793, 0.3911, 0.7307], ["H", "4b", 0.0729, 0.5209, 0.2217], ["H", "4b", 0.0796, 0.9166, 0.7502], ["H", "4b", 0.1705, 0.679, -0.0171], ["H", "4b", 0.2212, 0.4601, 0.622], ["O", "2a", 0, 0.2035, 0.4199], ["O", "2a", 0, 0.8555, 0.1385], ["O", "4b", 0.1606, 0.8571, 0.4137], ["O", "4b", 0.2264, 0.1419, 0.3269], ["N", "4b", 0.1824, 0.0493, 0.4564], ["S", "2a", 0, 0.1005, 0.1673]], "relaxed_in": "r²SCAN+rVV10", "starting_structure": "a measured one from the Crystallography Open Database"}, "ground_state": {"method": "r²SCAN+rVV10", "program": "dft", "energy_above_hull_meV_per_atom": 472, "magnetic_order": "none"}, "notes_on_the_results": {"notes": ["Without the coupling, neither edge is a threefold level that lies clear of the other bands, so no split-off energy is given.", "Spins at the valence edge: the band's two branches lie within 1 meV of each other. The edge is a valley away from the k-points at which time reversal makes them meet, so it has no linear coefficient.", "Spins at the conduction edge: the band's two branches lie within 1 meV of each other. At the zone-boundary point k = (0, 0.5, 0.5) the level is fourfold, or nearly, so no one linear coefficient describes it.", "The remaining notes are on the crystal's structure and ground state.", "Its volume ends 7% smaller than in the measured structure from which it began. The calculation leaves out thermal and zero-point expansion."]}, "run_times": {"this_property": ["r²SCAN single point (58 atoms, 16 k-points): 29 s on 4 vCPUs (Intel Xeon).", "r²SCAN single point (58 atoms, 64 k-points): 14 s on 16 vCPUs (AMD EPYC).", "r²SCAN single point with band energies, 2 runs (58 atoms, 16 k-points): 12 s (bands at 31 k-points) and 13 s (bands at 26 k-points) on 16 vCPUs (AMD EPYC).", "r²SCAN+SOC single point with band energies (58 atoms, 16 k-points, with a search for the band edges over many further k-points): 98 s on 16 vCPUs (AMD EPYC).", "Together these used 38 vCPU-minutes."]}}